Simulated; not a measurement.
{"formula": "Cu3SbS3", "space_group": "P2_1/c", "property": "relaxed structure and formation energy", "method": {"name": "r²SCAN", "program": "dft", "known_error": "On compounds other than oxides and halides in our tests, it missed measured formation enthalpies by 0.06 eV per atom and volumes by 1.6% on average. Its competing phases and elements may have used any of our builds. Put on one zero, their energies agreed within 0.13 meV per atom in nine of ten, but about one magnetic run in fifty ended in another state."}, "notes": ["The values with spin–orbit coupling rest on a further run, with no atom moved. All the others leave it out.", "The hull is built from a list of measured and predicted phases of these elements, in the same method. Most of those were relaxed by a learned potential and then loosely by DFT, which in a few left the potential's cell as it was.", "In our tests the cohesive energies of 22 transition metals missed by 0.4 eV per atom on average, and a compound carries its elements' errors in proportion.", "A label such as Cu1 counts that element's sites, in the structure's order.", "The formation energy is relative to fcc Cu, rhombohedral Sb and orthorhombic S₈.", "r²SCAN puts Cu's and Ag's filled d levels too high, so such a compound's gap is typically 0.6 to 1.1 eV too narrow, and can close."], "structure": {"cell": {"a": 7.771, "b": 10.202, "c": 13.441, "beta": 90.21}, "sites": [["Cu", "4e", 0.0541, 0.0477, 0.14], ["Cu", "4e", 0.1556, 0.5933, 0.7979], ["Cu", "4e", 0.2243, 0.1029, 0.575], ["Cu", "4e", 0.3046, 0.6064, 0.3273], ["Cu", "4e", 0.3388, 0.1038, 0.0474], ["Cu", "4e", 0.4376, 0.5339, 0.9006], ["Sb", "4e", 0.2138, 0.7466, 0.0546], ["Sb", "4e", 0.2867, 0.2425, 0.8028], ["S", "4e", 0.0568, 0.2365, 0.6713], ["S", "4e", 0.1807, 0.0741, 0.41], ["S", "4e", 0.1832, 0.0644, 0.9098], ["S", "4e", 0.3097, 0.5669, 0.6584], ["S", "4e", 0.3294, 0.5709, 0.1634], ["S", "4e", 0.4477, 0.7529, 0.9264]], "relaxed_in": "r²SCAN", "before_relaxation": {"source": "a calculated one from the Materials Project", "space_group": "P2_1/c", "cell": {"a": 7.844, "b": 10.269, "c": 13.405, "beta": 90.27}, "sites": [["Cu", "4e", 0.0614, 0.0395, 0.1354], ["Cu", "4e", 0.1575, 0.5979, 0.7982], ["Cu", "4e", 0.195, 0.0976, 0.5806], ["Cu", "4e", 0.3071, 0.6042, 0.3299], ["Cu", "4e", 0.3488, 0.1011, 0.0476], ["Cu", "4e", 0.4345, 0.5291, 0.8992], ["Sb", "4e", 0.2134, 0.7451, 0.0552], ["Sb", "4e", 0.283, 0.2472, 0.8045], ["S", "4e", 0.0508, 0.245, 0.6732], ["S", "4e", 0.1738, 0.07, 0.4126], ["S", "4e", 0.1821, 0.0661, 0.9118], ["S", "4e", 0.3173, 0.5696, 0.6593], ["S", "4e", 0.3295, 0.5665, 0.1644], ["S", "4e", 0.4456, 0.7499, 0.9261]]}}, "values": {"formation_energy_eV_per_atom": -0.265, "energy_above_hull_meV_per_atom": 44, "cohesive_energy_eV_per_atom": 3.56, "band_gap_eV": 1.03, "gap_is_direct": false, "least_direct_gap_eV": 1.09, "density_g_per_cm3": 5.09, "volume_Å3_per_atom": 19.03, "magnetic_order": "none", "formation_energy_with_spin_orbit_eV_per_atom": -0.262, "band_gap_with_spin_orbit_eV": 1.01, "least_direct_gap_with_spin_orbit_eV": 1.05, "dimensions_of_bonding": 3, "is_polar": false, "nearest_neighbours_Å": {"Cu–S": 2.24, "Sb–S": 2.45}, "neighbours": {"Cu1 and Cu6": "3 S at 2.24 to 2.32 Å and 3 Cu at 2.61 to 2.92 Å", "Cu2": "3 S (1 at 2.24, 1 at 2.25 and 1 at 2.29 Å) and 2 Cu at 2.66 and 2.68 Å [CuS₃ trigonal plane]", "Cu3": "4 S (3 at 2.26 to 2.29 and 1 at 2.97 Å) and 1 Cu at 2.74 Å [CuS₄, with angles of 96 to 123°]", "Cu4 and Cu5": "3 S at 2.24 to 2.30 Å and 1 Cu at 2.61 to 2.89 Å [CuS₃, with angles of 110 to 130°]", "Sb1 and Sb2": "3 S at 2.45 to 2.51 Å [SbS₃ trigonal pyramid]", "S1, S2, S3 and S5": "3 Cu at 2.24 to 2.29 Å and 1 Sb at 2.45 to 2.51 Å", "S4": "3 Cu (1 at 2.25, 1 at 2.30 and 1 at 2.32 Å) and 1 Sb at 2.47 Å", "S6": "4 Cu (3 at 2.24 to 2.26 and 1 at 2.97 Å) and 1 Sb at 2.51 Å"}, "shortest_distances_of_other_pairs_Å": {"Cu–Sb": 3.41}, "lowest_mixture_of_other_formulas": [{"formula": "Cu9Sb4S12", "space_group": "R3", "share_of_atoms": 0.893, "formation_energy_eV_per_atom": -0.347, "structure_is_by_analogy": true}, {"formula": "Cu", "share_of_atoms": 0.107}], "energy_above_that_mixture_meV_per_atom": 44}, "measured": ["Measured on Cu3SbS3 (I-43m): band gap 1.0 eV (approximate).", "Measured on Cu3SbS3 (phase not stated): band gap 1.83 eV (approximate value).", "Measured: density 5.07 g/cm³ (skinnerite, monoclinic, single crystal).", "Measured: formation enthalpy -189.3 kJ/mol (powder, 298 K, EMF with solid electrolyte).", "Measured: formation enthalpy -219 kJ/mol (powder, 298 K, EMF with a Cu+ solid electrolyte).", "Measured on Cu3SbS3 (I-43m): volume 19.51 Å³/atom (diffraction)."], "notes_on_the_results": {"notes": ["DFT reaches this structure both by itself and after a learned potential has taken the relaxation's first steps. No distortion of lower symmetry was looked for, except any that an order of spins or orbitals brings, so the crystal may be unstable against one.", "Through its 3 to 4 S, each Cu shares an edge with 0 to 1 Cu, and corners with 5 to 7 Cu (Cu–S–Cu 69 to 140°) and 3 to 4 Sb. Through its 3 S, Sb1 shares corners with 10 Cu. Through its 3 S, Sb2 shares corners with 9 Cu.", "Another structure of this formula, one from the Materials Project in space group P2_12_12_1, lies 5 meV per atom below the crystal, which counts as a tie, and has nearly the same volume.", "The relaxed crystal is itself among the listed phases, one from the Materials Project, and the Materials Project or the COD lists a sample in its space group.", "No moments survive from a start with parallel spins.", "The band gap is indirect, from Γ to the zone-boundary point k = (0, 0.5, 0). The least direct gap lies at a point near k = (0, 0, 0.17). Here k is in the reciprocal axes of the conventional cell."]}, "run_times": {"relaxation_and_ground_state": ["The learned potential PET-MAD, first guess at the structure, which DFT may not use (56 atoms): 22 s on 4 vCPUs (AMD EPYC).", "r²SCAN single point, 2 runs (56 atoms): 88 s (8 k-points) and 90 s (12 k-points, spin-polarised) on 4 vCPUs (Intel Xeon).", "r²SCAN single point, 2 runs (56 atoms): 27 s (40 k-points) and 32 s (12 k-points, spin-polarised) on 16 vCPUs (AMD EPYC).", "r²SCAN relaxation, 2 runs (56 atoms): 38 s (12 k-points, 5 steps) and 1.7 min (24 k-points, 7 steps) on 16 vCPUs (Intel Xeon).", "r²SCAN relaxation (56 atoms, 12 k-points, 7 steps): 2.7 min on 4 vCPUs (AMD EPYC).", "r²SCAN single point with band energies, 4 runs (56 atoms, 12 k-points): from 45 s (bands at 6 k-points) to 2.1 min (bands at 34 k-points) on 4 vCPUs, summing to 5.2 min.", "r²SCAN+SOC single point with band energies (56 atoms, 8 k-points, bands at 15 k-points): 6 s on one H100 GPU.", "Together these used 98 vCPU-minutes and 6 s of an H100."]}}